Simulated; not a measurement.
{"fragment": "Mo(PF3)", "formula": "MoPF3", "face": "hexagonal MoSi₂(10-11)", "about": "Part of a network of reactions for the thermal atomic layer deposition of MoSi2 on itself. The slab was cut from the crystal at rev-vdW-DF2's lattice (a = 4.612, c = 6.600 Å), and is 6.8 Å thick, with its lowest 45% of atoms held and Si outermost. In rev-vdW-DF2 it had the lowest surface energy, by only 0.7%, of 24 endings of 6 low-index faces that aren't polar, each in its smallest cell, at chemical potentials midway between those of the film's equilibria with its two neighbouring solids. In rev-vdW-DF2's tests of this slab with Cl, CO and an adatom, a finer k-mesh than the energies' moved an energy of adsorption by up to 0.02 eV (1.5%), a wider cell (where the site was the same) by 0.02 eV (1.3%), and more held layers by 0.03 eV (2.0%), where the percentages are of those energies' mean size. The solid MoSi2 of a cycle's reactions is the usual form, against which this one's static energy is +0.028 eV an atom in rev-vdW-DF2. The film is taken to be this form of the crystal, though it may grow in another, or be amorphous.", "method": "Plane-wave PAW DFT. rev-vdW-DF2 made the structures and vibrations, from starts that learned potentials proposed, and r²SCAN+rVV10, optB88-vdW and RPBE are single points on those structures. optB88-vdW is close kin to rev-vdW-DF2, so their agreement shows little, and RPBE has no dispersion, so it binds large fragments too weakly. A star marks what is adsorbed. Each fragment is alone in its cell on a clean face, where a film that grows is crowded and rough. Energies are electronic, with no zero-point energy unless they say so. The slab is Mo18Si42, with its lowest 27 atoms held, in a cell of 1.07 nm² by 25 Å, with a dipole correction. Its k-mesh is 2×2 shifted for structures and 3×3 for energies, which are extrapolated from a Gaussian smearing of 0.2 eV. Each energy had a search for lower electronic states. rev-vdW-DF2's also tested for a magnet, and the other methods have spin only where it found one. Free molecules and solids were relaxed in rev-vdW-DF2 too, in cells and meshes of their own, and each method has one cutoff for them and the slab. Atoms count as bonded within 1.22 times the sum of their covalent radii plus 0.1 Å, and hollows of different stacking aren't told apart. Wavenumbers are with the slab held still, so by the reduced mass the stretch of a bond to one of its atoms is too low, by up to about half where that atom is much the lighter.", "search": "The learned potential PET-MAD relaxed 112 starts, which were made by docking it at random sites. It then tried 96 changes to the lowest. Another learned potential relaxed 144 more starts. DFT relaxed 5 of the proposed structures.", "known_errors": ["Against 9 binding energies of H, O and small molecules on Ru, Rh and Ir, derived from measurements, the mean absolute error was 0.33 eV (29% of the mean size) in rev-vdW-DF2, 0.49 (43%) in r²SCAN+rVV10, 0.33 (29%) in optB88-vdW and 0.29 (25%) in RPBE. In rev-vdW-DF2, all of them were too strong. RPBE's error is mostly that of NH₃ and two alkanes, which it binds too weakly or not at all. In rev-vdW-DF2, 7 differences between them of over 0.2 eV (0.61 on average) were 25% off, and 100% had the right sign. So rev-vdW-DF2 missed our pass mark (0.2 eV and 25%, with differences under 50% off and 85% right in sign). Trends between faces are barely tested. No measured case had a halogen, a precursor or a large ligand, or was on Mo or a compound.", "In all 26 whole reactions that were checked against tabulated enthalpies (of metal halides, carbonyls and RuO₄), all four methods put the way from the gaseous precursor to the film too far uphill, by a mean 1.6 to 1.9 eV a molecule (47% to 57% of the mean size). Their spread doesn't show this error, and how it's shared among the steps is unknown.", "A random 75 early fragments were searched again, about three times as hard and from another seed. In rev-vdW-DF2 that found a state over 0.1 eV lower (3% of a mean formation energy) in 6 of them, by at most 0.8 eV. The larger ones among them had had about 50 to 65 starts on PET-MAD, where later ones have 112."], "first_starts_that_became_something_else_on_PET-MAD": {"Mo(PF2)* + F*": 26, "Mo(PF2)F*": 9, "Mo(PF)* + 2 F*": 3, "Mo(PF)F2*": 1, "others": 3}, "formation_energy_eV": {"reaction": "Mo(solid) + 3 HF(g) + PH3(g) → Mo(PF3)* + 3 H2(g)", "rev-vdW-DF2": -1.6, "r²SCAN+rVV10": -1.9, "optB88-vdW": -1.77, "RPBE": -0.95, "range": "0.95 eV, 61% of their mean size (0.30 eV without RPBE)", "signs": "agree"}, "in_rev-vdW-DF2": {"bonded": "Mo to 1 Mo and 4 Si", "bonds_to_the_slab_Å": {"Mo1–Si(s)": [2.42, 2.46, 2.54, 2.56], "Mo1–Mo(s)": [2.64]}, "own_bonds_Å": {"Mo1–P3": 2.4, "F2–P3": 1.58, "P3–F4": 1.59, "P3–F5": 1.58}, "bader_charge_e": 0.07, "bader_charges_e": {"Mo1": 0.26, "F2": -0.8, "P3": 2.2, "F4": -0.79, "F5": -0.8}, "work_function_eV": {"clean": 5.07, "with_it": 5.12}, "d_band_centre_of_the_bonded_atoms_when_clean_eV": -0.28, "largest_move_of_a_slab_atom_Å": 0.18, "wavenumbers_cm-1": "29 40 46 108 124 156 200 226 253 329 349 470 798 805 812", "poses_and_their_eV_above_it_on_the_structures_mesh": [["Mo to 1 Mo and 4 Si", 0.0], ["Mo to 2 Mo and 4 Si", 0.08], ["Mo to 2 Mo and 4 Si", 0.23]], "structure_Å": "Mo1 0.00 0.00 0.79; F2 -2.86 -1.07 2.52; P3 -1.58 -0.15 2.59; F4 -1.06 -0.66 4.01; F5 -2.30 1.17 3.08; Mo(s) 0.16 1.16 -1.57; Si(s) 1.19 -1.24 -0.97; Si(s) -2.06 -0.07 -0.47; Si(s) 2.28 0.93 0.08; Si(s) -0.83 -2.29 0.06"}, "run_times": ["a search for a fragment's poses with the learned potential PET-MAD (65 atoms): 717 s on 16 vCPUs (Intel Xeon).", "relaxations with a learned potential, and not DFT (65 atoms): 21 s on one shared H100.", "rev-vdW-DF2 relaxation of a slab, 6 runs (60 to 65 atoms): 35 to 616 s each on 16 vCPUs (AMD EPYC, Intel Xeon).", "rev-vdW-DF2 single point on a slab, with a search for lower electronic states, 4 runs (60 to 65 atoms): 21 to 514 s each on 16 vCPUs (AMD EPYC, Intel Xeon).", "r²SCAN+rVV10 single point on a slab, with a search for lower electronic states, 2 runs (60 to 65 atoms): 94 to 101 s each on 16 vCPUs (AMD EPYC, Intel Xeon).", "optB88-vdW single point on a slab, with a search for lower electronic states, 2 runs (60 to 65 atoms): 38 to 46 s each on 16 vCPUs (Intel Xeon).", "RPBE single point on a slab, with a search for lower electronic states, 2 runs (60 to 65 atoms): 32 to 33 s each on 16 vCPUs (AMD EPYC, Intel Xeon).", "rev-vdW-DF2 force constants of an adsorbate by finite differences in the DFT code (65 atoms): 292 s on 16 vCPUs (Intel Xeon)."]}